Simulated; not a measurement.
{"formula": "KTl3Cr2O8", "space_group": "P-3m1", "property": "spin–orbit splittings at the band edges", "method": {"name": "r²SCAN with spin–orbit coupling", "program": "dft", "known_error": "In our tests on 11 semiconductors with no atom heavier than tellurium, r²SCAN's split-off energies were typically 5% under the measured ones (in Carrier and Wei, arXiv:cond-mat/0403409), while its gaps are usually too narrow, and its spin splittings have had only one test against measurement (Sakano et al., arXiv:1205.3005)."}, "notes": ["The bands, and so the gap, were made self-consistent with spin–orbit coupling, with no atom moved.", "The crystal has an inversion, which with time reversal keeps every level twofold, so no band's spins are split.", "The remaining notes are on the crystal's structure and ground state.", "In a chromate or an alkali metal's vanadate, the gap in r²SCAN can be too wide, as four were by 15 to 23% in our tests.", "With spin–orbit coupling a gap in r²SCAN is usually too narrow, so it needn't be nearer the real one than the gap without."], "structure": {"cell": {"a": 5.956, "c": 8.094}, "sites": [["K", "1a", 0, 0, 0], ["Tl", "1b", 0, 0, 0.5], ["Tl", "2d", "1/3", "2/3", 0.1909], ["Cr", "2d", "1/3", "2/3", 0.695], ["O", "2d", "1/3", "2/3", 0.4926], ["O", "6i", 0.1832, 0.8168, 0.7639]], "relaxed_in": "r²SCAN", "starting_structure": "a calculated one from the Alexandria database"}, "values": {"r²SCAN_gap_without_the_coupling_eV": 2.56, "r²SCAN_gap_with_the_coupling_eV": 2.45, "valence_top_at": "Γ", "conduction_bottom_at": "A", "valence_spin_splitting_meV": 0, "valence_spin_splitting_coefficient_α_eV_Å": 0, "conduction_spin_splitting_meV": 0, "conduction_spin_splitting_coefficient_α_eV_Å": 0}, "ground_state": {"method": "r²SCAN", "program": "dft", "energy_above_hull_meV_per_atom": 3, "magnetic_order": "none"}, "notes_on_the_results": {"notes": ["Without the coupling, neither edge is a threefold level that lies clear of the other bands, so no split-off energy is given."]}, "run_times": {"this_property": ["r²SCAN+SOC single point with band energies (14 atoms, 36 k-points, with a search for the band edges over many further k-points): 16 s on 16 vCPUs (Intel Xeon)."]}}